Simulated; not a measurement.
{"formula": "NaNpP2O7", "space_group": "C2", "property": "relaxed structure and formation energy", "method": {"name": "r²SCAN", "program": "dft", "known_error": "On compounds of Pa to Cm in our tests, with or without rVV10, it missed over 50 measured formation enthalpies by 0.07 to 0.08 eV per atom and 147 volumes by 2.2% on average."}, "notes": ["A learned potential took the relaxation's first steps, and DFT finished it. No distortion of lower symmetry was looked for, except any that an order of spins or orbitals brings, so the crystal may be unstable against one.", "The values with spin–orbit coupling rest on a further run, with no atom moved and the spins started along c. All the others leave it out. With Pa to Cm we haven't tested the coupling's effect on the formation energy against measurement, and it can differ much between functionals and between programs.", "The hull is built from a list of measured and predicted phases of these elements, in the same method. Most of those were relaxed by a learned potential and then loosely by DFT, which in a few left the potential's cell as it was.", "In our tests the cohesive energies of Th to Cm missed by up to 1 eV per atom.", "A label such as O1 counts that element's sites, in the structure's order.", "The formation energy is relative to bcc Na, α-Np, black P (measured enthalpies usually start from red P or else from white P, which lies higher) and O₂ molecules.", "Our list of phases has no other structure of this formula, so none was compared.", "A partly filled 5f shell has several states in r²SCAN, and a calculation can end in one that is up to 0.1 eV per atom above the lowest, with another gap and another ranking of the magnetic orders.", "The moments on neptunium are the spins alone, without the orbital moment, which opposes the spin and is usually as large or larger. The real moments on neptunium, and their order, may be quite different, or they may vanish.", "Neptunium has no stable isotope, so this crystal is radioactive.", "With spin–orbit coupling a gap in r²SCAN is usually too narrow, so it needn't be nearer the real one than the gap without.", "r²SCAN can choose the wrong magnetic order, or give one to a crystal that really has none."], "caution": "Some of these results are doubtful; see the notes after them.", "values": {"formation_energy_eV_per_atom": -2.729, "energy_above_hull_meV_per_atom": 61, "cohesive_energy_eV_per_atom": 5.65, "band_gap_eV": 1.75, "gap_is_direct": false, "least_direct_gap_eV": 1.81, "density_g_per_cm3": 4.66, "volume_Å3_per_atom": 14.04, "magnetic_order": "ferromagnetic", "kind_of_order_is_decided_in_this_method": false, "net_moment_μB_per_formula_unit": 4.0, "formation_energy_with_spin_orbit_eV_per_atom": -2.706, "band_gap_with_spin_orbit_eV": 1.42, "dimensions_of_bonding": 3, "is_polar": true, "nearest_neighbours_Å": {"P–O": 1.52, "Np–O": 2.33, "Na–O": 2.39}, "neighbours": {"Na": "6 O (2 at 2.39, 2 at 2.46 and 2 at 2.83 Å) [2 more O at 3.36 Å]", "Np": "6 O (2 at 2.33, 2 at 2.38 and 2 at 2.40 Å) [NpO₆ octahedron, angles 81 to 106°]", "P": "4 O (2 at 1.52, 1 at 1.53 and 1 at 1.61 Å)", "O1": "2 P at 1.61 Å (150° apart)", "O2 and O4": "1 P at 1.52 to 1.53 Å, 1 Na at 2.39 to 2.46 Å and 1 Np at 2.38 to 2.40 Å", "O3": "1 P at 1.52 Å, 1 Np at 2.33 Å and 1 Na at 2.83 Å"}, "shortest_distances_of_other_pairs_Å": {"Na–Np": 3.61}, "lowest_mixture_of_other_formulas": [{"formula": "NpPO4", "space_group": "P2_1/c", "share_of_atoms": 0.545, "formation_energy_eV_per_atom": -3.11, "structure_is_by_analogy": true}, {"formula": "NaPO3", "space_group": "P-1", "share_of_atoms": 0.455, "formation_energy_eV_per_atom": -2.407, "structure_is_from": "the Materials Project"}], "energy_above_that_mixture_meV_per_atom": 61}, "structure": {"cell": {"a": 7.037, "b": 9.415, "c": 4.767, "beta": 101.94}, "sites": [["Na", "2a", 0, 0, 0], ["Np", "2a", 0, 0.617, 0], ["P", "4c", 0.2037, 0.2959, 0.4224], ["O", "2b", 0, 0.2518, 0.5], ["O", "4c", 0.1517, 0.8097, 0.2942], ["O", "4c", 0.1821, 0.4344, 0.2567], ["O", "4c", 0.2456, 0.1695, 0.244]], "relaxed_in": "r²SCAN", "before_relaxation": {"source": "a calculated one from the Alexandria database", "space_group": "C2", "cell": {"a": 7.113, "b": 9.322, "c": 4.85, "beta": 101.73}, "sites": [["Na", "2a", 0, 0, 0], ["Np", "2a", 0, 0.6173, 0], ["P", "4c", 0.2003, 0.2907, 0.4195], ["O", "2b", 0, 0.2394, 0.5], ["O", "4c", 0.1532, 0.8023, 0.3012], ["O", "4c", 0.1733, 0.4343, 0.2645], ["O", "4c", 0.2434, 0.1666, 0.2327]]}}, "notes_on_the_results": {"notes": ["The lowest orders that were compared lie within 1 meV per magnetic atom of each other, so in this method the crystal would order only below about 10 K, if at all, unless other pairs of spins couple more strongly.", "Through its 6 O, Na shares edges with 3 Np, and corners with 6 P. Through its 6 O, Np shares edges with 3 Na, and corners with 6 P. Through its 4 O, P shares corners with 3 Na, 3 Np and 1 P (P–O–P 150°).", "The magnetic order is undecided, since the lowest states are too close to rank with confidence.", "The gap depends on the order: in r²SCAN and on the same k-points, another state, with opposed spins and no net moment, has a gap that is 0.07 eV wider.", "The band gap is indirect, from the zone-boundary point k = (0, 1, 0) to Γ. Both edges of the gap belong to the majority spin. The least direct gap within one spin lies at Γ. r²SCAN puts the filled 5f levels of neptunium too high and the empty ones too low, so the real gap may be much wider than r²SCAN's, as it was by 1.5 to 2 eV in our tests of three dioxides. Here k is in the reciprocal axes of the conventional cell.", "A run with spin–orbit coupling can settle in several states, so it was started both afresh and from the saved density of a run without the coupling. The start from the density gives the values with the coupling, since it ended 29 meV per Np atom below the fresh start, which had a gap of 1.59 eV. These starts can't rule out a still lower state. Each run that read the density was on the DFT code, and its time includes a repeat of the run that saved it."]}, "run_times": {"relaxation_and_ground_state": ["The learned potential PET-OMat, first guess at the structure, which DFT may not use (11 atoms): 9 s on 4 vCPUs (AMD EPYC).", "r²SCAN single point, 8 runs (spin-polarised): from 30 s (11 atoms, 48 k-points, light settings) to 2.1 min (11 atoms, 75 k-points) on 4 vCPUs (Intel Xeon), summing to 6.5 min.", "r²SCAN single point, 4 runs (spin-polarised): from 20 s (22 atoms, 32 k-points, light settings) to 12 min (22 atoms, 144 k-points) on 16 vCPUs (Intel Xeon), summing to 14 min.", "r²SCAN relaxation (11 atoms, 75 k-points, spin-polarised, 10 steps): 2.2 min on 16 vCPUs (Intel Xeon).", "r²SCAN single point with band energies, 2 runs (11 atoms, 288 k-points, spin-polarised): 42 s (bands at 130 k-points) and 53 s (bands at 26 k-points) on 16 vCPUs.", "r²SCAN single point with band energies (11 atoms, 48 k-points, bands at 17 k-points, spin-polarised): 35 s on 4 vCPUs (Intel Xeon).", "r²SCAN+SOC single point with band energies, 2 runs (11 atoms, 48 k-points): 1.8 min (bands at 17 k-points) and 3.5 min (with a search for the band edges over many further k-points) on 16 vCPUs (Intel Xeon).", "r²SCAN+SOC single point with band energies, 2 runs (11 atoms, 48 k-points): 2.3 min (bands at 17 k-points) and 19 min (with a search for the band edges over many further k-points) on 4 vCPUs (Intel Xeon).", "Together these used 7.9 vCPU-hours."]}}